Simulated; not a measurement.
{"formula": "Ca6ZnAl2", "space_group": "Immm", "property": "magnetic ground state among collinear orders", "method": {"name": "r²SCAN", "program": "dft", "known_error": "On metals with no moment on V to Ni or in an f shell in our tests, it told rightly whether a magnet has a net moment or is an antiferromagnet in 4 of 7, gave moments to 7 of 18 that have no magnetic order, and made weak magnets' moments several times too large. Its competing phases and elements may have used any of our builds. Put on one zero, their energies agreed within 0.13 meV per atom in nine of ten, but about one magnetic run in fifty ended in another state."}, "notes": ["The moments are spins alone, and a site's is that within a sphere whose radius is about 0.4 of its atom's shortest bond.", "A label such as Zn2 counts that element's sites, in the structure's order.", "The polarisation is averaged over about 0.1 eV.", "r²SCAN can give a metal moments that are too large, or that the real one lacks, and can choose the wrong order."], "caution": "Some of these results are doubtful; see the notes after them.", "structure": {"cell": {"a": 10.098, "b": 10.462, "c": 10.93}, "sites": [["Ca", "8l", 0, 0.2939, 0.3294], ["Ca", "8m", 0.1951, 0, 0.2496], ["Ca", "8n", 0.1761, 0.2661, 0], ["Zn", "2a", 0, 0, 0], ["Zn", "2c", 0.5, 0.5, 0], ["Al", "4e", 0.3626, 0, 0], ["Al", "4j", 0.5, 0, 0.3817]], "relaxed_in": "r²SCAN", "starting_structure": "a calculated one from the Alexandria database"}, "values": {"magnetic_order": "ferromagnetic", "kind_of_order_is_decided_in_this_method": true, "net_moment_μB_per_formula_unit": 0.12, "magnetisation_T": 0.005, "site_moments_μB": {"Zn2": -0.15, "Al1": -0.04, "Al2": -0.03}, "spin_polarisation_at_fermi_level_percent": 33, "list_of_orders": [{"order": "parallel spins", "energy_meV_per_magnetic_atom": 0}, {"order": "no moments", "energy_meV_per_magnetic_atom": 97}]}, "ground_state": {"method": "r²SCAN", "program": "dft", "energy_above_hull_meV_per_atom": 77}, "notes_on_the_results": {"notes": ["By their coarse meshes of k-points, the list's energies can be several meV off.", "This is the lowest state found from four collinear starts. The list's distances and energies, per magnetic atom, are from rougher runs with fewer k-points, on the structure relaxed from parallel spins. With the two compared states relaxed and with the full k-points, the best other state lies 84 meV per magnetic atom higher. The atoms that count as magnetic here are half of the Zn."]}}